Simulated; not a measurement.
{"formula": "LaGaO3", "space_group": "I4/mcm", "property": "Raman spectrum", "method": {"name": "harmonic modes at Γ, from force constants, Born charges and Raman tensors by perturbation theory in r²SCAN, with Placzek's formula for a powder's areas at 532 nm and 300 K, off resonance", "program": "The DFT code, with our own scripts for the modes, their symmetries and their areas", "known_error": "In our tests on 40 insulators, half of 110 measured Raman lines were met within 1.4%, and nine in ten within 7%; none of those crystals had an imaginary mode at Γ."}, "notes": ["Strongest means of largest area. Widths aren't calculated, and a narrow line may stand taller.", "A mode whose frequency is imaginary or zero has no Raman strength.", "Only a few kinds of bond are examined in naming a mode's motion, so it may also stretch others.", "A negative frequency is an imaginary one.", "The remaining notes are on the crystal's structure and ground state.", "The gap in r²SCAN is typically 20 to 30% too narrow, by our tests."], "caution": "Some of these results are doubtful; see the notes after them.", "structure": {"cell": {"a": 5.471, "c": 7.847}, "sites": [["La", "4b", 0, 0.5, 0.25], ["Ga", "4c", 0, 0, 0], ["O", "4a", 0, 0, 0.25], ["O", "8h", 0.1996, 0.6996, 0]], "relaxed_in": "r²SCAN", "starting_structure": "a calculated one from the Open Quantum Materials Database"}, "values": {"lines_allowed_by_symmetry": 7, "strongest_line_cm-1": null, "strongest_line_percent_of_area": null, "strongest_line_efficiency_1e-9_per_cm_per_sr": null, "total_efficiency_1e-9_per_cm_per_sr": null, "lines": [{"frequency_cm-1": -94, "symmetry": "Eg", "area_percent_of_strongest": null, "kinetic_energy_and_motion": "O 93%"}, {"frequency_cm-1": 140, "symmetry": "Eg", "area_percent_of_strongest": null, "kinetic_energy_and_motion": "La 93%"}, {"frequency_cm-1": 149, "symmetry": "B2g", "area_percent_of_strongest": null, "kinetic_energy_and_motion": "La 100%"}, {"frequency_cm-1": 266, "symmetry": "A1g", "area_percent_of_strongest": null, "kinetic_energy_and_motion": "O 100%"}, {"frequency_cm-1": 412, "symmetry": "Eg", "area_percent_of_strongest": null, "kinetic_energy_and_motion": "O 99%"}, {"frequency_cm-1": 418, "symmetry": "B1g", "area_percent_of_strongest": null, "kinetic_energy_and_motion": "O 100%; stretches Ga–O"}, {"frequency_cm-1": 438, "symmetry": "B2g", "area_percent_of_strongest": null, "kinetic_energy_and_motion": "O 100%"}], "optical_modes_by_where_symmetry_allows_them": {"Raman": "A1g + B1g + 2B2g + 3Eg", "infrared": "3A2u + 5Eu", "neither Raman nor infrared": "A1u + 2A2g + B1u"}, "mean_electronic_permittivity": 4.67}, "ground_state": {"method": "r²SCAN", "program": "dft", "energy_above_hull_meV_per_atom": 6, "magnetic_order": "none"}, "notes_on_the_results": {"notes": ["By the unsettled areas, the line of largest area above 50 cm⁻¹, at 266 cm⁻¹ and of symmetry A1g, has an efficiency of 49.2 × 10⁻⁹ per cm and steradian, and 39% of the area of all the lines above 50 cm⁻¹. Together, they have 127 × 10⁻⁹ per cm and steradian.", "The line at 140 cm⁻¹ is 95% as strong as the strongest, so a small error could make them change places.", "No strongest line or area counts as a value, since the structure is unstable as calculated.", "In the vibration at 266 cm⁻¹, with the largest move of an atom taken as 0.1 Å, the first-order changes of length include 0.00 to +0.02 Å for Ga–O (1.96 to 1.97 Å long) and −0.06 to 0.00 Å for La–O (2.50 to 2.74 Å long, and changing most at 2.50).", "For the three strongest lines by the unsettled areas, the sites with at least 15% of the kinetic energy are: O2 (100%) in the A1g line at 266 cm⁻¹; La (93%) in the Eg line at 140 cm⁻¹; O2 (56%) and O1 (43%) in the Eg line at 412 cm⁻¹. An element's sites are numbered in the structure's order.", "An imaginary frequency means that in r²SCAN the crystal would distort along that vibration. Moving the atoms along the vibration at 94i cm⁻¹ would lower the space group to C2/c or C2/m, or further, depending on how its components are combined.", "Its harmonic spectrum, by frozen waves, has a mode of 94i cm⁻¹ at Γ, so the crystal may distort at 0 K, and all of this is for the undistorted structure.", "The remaining notes are on the crystal's structure and ground state.", "The crystal lies 6 meV per atom above another structure of this formula, a measured one (COD 1526869) in space group Pnma."]}, "run_times": {"this_property": ["r²SCAN DFPT Γ-point phonons, permittivity and Born charges with their ground state (10 atoms, 75 k-points, further k-points of its own for the field's response): 15 s on 16 vCPUs (AMD EPYC).", "r²SCAN DFPT Raman tensors and χ⁽²⁾ with their ground state (10 atoms, 3×3×3 k-mesh, 4×4×4 k-mesh for the density and further k-points of its own for the field's response): 10 s on 16 vCPUs (AMD EPYC).", "Together these used 6.7 vCPU-minutes."]}}